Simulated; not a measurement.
{"formula": "Mg4NiIr", "space_group": "P4/mmm", "property": "Bader charges", "method": {"name": "r²SCAN, with Bader's analysis of the density", "program": "our DFT code", "known_error": "In our tests on over 100 crystals, our DFT code's and VASP's mean charges of an element differed by 0.01 e in the median, and by about 0.3 e at most, in perchlorates, where our DFT code's match a calculation with all the electrons."}, "notes": ["Sites are numbered by element in the order of the structure's list, and are given only where an element's atoms differ by 0.05 e or more.", "A Bader charge is not an oxidation state: in a salt it's usually smaller, and in an alloy it also counts how the atoms share the space.", "Our own script averages the atoms' charges, and gives any maximum of the density on a bond between two like atoms of a non-metal or metalloid to those atoms.", "Electrons between the atoms, as in an electride, count as an atom's unless the density has a maximum there.", "The values leave out spin–orbit coupling."], "caution": "The crystal's structure or ground state is in some doubt; see the notes after the results.", "structure": {"cell": {"a": 3.145, "c": 10.104}, "sites": [["Mg", "2g", 0, 0, 0.3565], ["Mg", "2h", 0.5, 0.5, 0.143], ["Ni", "1a", 0, 0, 0], ["Ir", "1d", 0.5, 0.5, 0.5]], "relaxed_in": "r²SCAN", "starting_structure": "a calculated one from the Alexandria database"}, "values": {"mean_charges_e": {"Mg": 1.47, "Ni": -2.85, "Ir": -3.02}, "charges_of_unlike_sites_e": {"Mg1": 1.52, "Mg2": 1.42}, "mean_basin_volumes_Å3": {"Mg": 6.8, "Ni": 35.5, "Ir": 37.1}}, "ground_state": {"method": "r²SCAN", "program": "our DFT code", "energy_above_hull_meV_per_atom": 74, "magnetic_order": "antiferromagnetic", "kind_of_order_is_decided_in_this_method": false}, "notes_on_the_results": {"notes": ["The remaining notes are on the crystal's structure and ground state.", "The magnetic order is undecided, since the lowest states are too close to rank with confidence. DFT often gives a metal weak moments that the real one lacks, so this one's may not be real."]}, "run_times": {"this_property": ["Our DFT code, r²SCAN single point with Bader charges (12 atoms, 484 k-points, spin-polarised): 13 s on 16 vCPUs (AMD EPYC)."]}}